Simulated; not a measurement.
{"material": "Co(0001) on YTaO₄(010) (M′-fergusonite structure)", "family": "metal films on oxides and halides", "design": {"metal": "Co(0001)", "substrate": "YTaO4(010)"}, "interface": "Co(0001) on YTaO₄(010) (M′-fergusonite structure)", "metal_structure": "hcp", "model": "A clean film on a clean face, at 0 K. It is strained to a common cell with at least six of its atoms to a layer, and never to a smaller one or a multiple of that, even where the two lattices match, so it usually meets the face at many different sites. The work of adhesion is the work to part them, or twice the metal's surface energy if that is less. The contact angle follows from it by the Young–Dupré equation.", "method": "r²SCAN+rVV10 with PAW at 450 eV, in the DFT code. The learned potential PET-MAD searched for the face's reconstruction and the film's placing, and DFT relaxed the lowest that it found, with the ceramic's lower half held and the film's outer layers rigid. There is no dipole correction. Each material's crystal and surface energy, and an insulator's band edges, were calculated once beforehand, and aren't among this design's timed runs.", "check_against_measurements": {"summary": "The work of adhesion was compared with published wetting, mostly read at second hand (Harding 1970, Ogino 1973, Li 1992, Gladkikh 2015, and others). Nearly all is of liquid drops, whose works were divided by 0.78, the median ratio of the liquids' measured tensions to the calculated surface energies. On 46 pairs, changes were 0.73 J/m² off, against 0.84 for predicting none, but changes of substrate alone were no better than predicting none, and Fe, Co and Ni on silica came out about 1 J/m² too low. So the least change is supported only for a change of metal. A single contact angle, fitted to all pairs, does better, at 0.60. Pairs that reacted in the laboratory were left out, though some are allowed here, such as Ti on MgO. The angle was not scored, and the height and the barrier are unchecked. Three pairs that were found later, on Y₂O₃ and BaTiO₃, were missed by 0.4 to 0.6 J/m², and leave those figures nearly as they are. Only 16 of the listed crystals were compared, so the rest are unchecked, as are films of Sb, Bi and compounds.", "properties": {"work of adhesion": {"bar": "missed, with an error in a change of 0.73 J/m² where at most 0.45 was allowed, and 73% of signs right where 80% were needed", "least_change_taken_as_resolved": "0.8 J/m²"}}, "failed": {"a work of adhesion's change between two substrates": "an error in a change of 0.68 J/m², against a bar of 0.45 and 0.60 for predicting no change"}}, "warnings": ["The pair was screened for reactions by a potential with no spin, which can miss this metal's.", "There is no Hubbard U, and no spin unless the metal is a magnet, so electrons that pass to the oxide's cations are poorly described."], "work_of_adhesion_J_per_m2": 0.86, "work_to_part_J_per_m2": 0.86, "work_to_part_before_sides_relax_J_per_m2": 1.14, "work_to_part_by_PET_MAD_J_per_m2": 1.02, "given_back_as_sides_relax_J_per_m2": {"film": 0.11, "ceramic": 0.17}, "contact_angle_degrees": 131, "metal_surface_energy_J_per_m2": 2.55, "ceramic_surface_energy_mean_of_both_faces_J_per_m2": 1.03, "first_layer_above_highest_ceramic_atom_angstrom": 2.08, "first_layer_to_nearest_ceramic_atom": {"Co–O": {"least_angstrom": 2.07, "mean_angstrom": 2.58, "film_atoms": 10, "film_atoms_near_the_least": 4, "near_means_within_angstrom": 0.35}, "Co–Y": {"least_angstrom": 2.96, "mean_angstrom": 3.51, "film_atoms": 10, "film_atoms_near_the_least": 3, "near_means_within_angstrom": 0.35}, "Co–Ta": {"least_angstrom": 3.44, "mean_angstrom": 3.95, "film_atoms": 10, "film_atoms_near_the_least": 6, "near_means_within_angstrom": 0.35}}, "in_the_top_angstrom_of_a_cell_of_the_bare_face": "2 O and 1 Y", "area_angstrom2": 53.7, "film_principal_strains": [0.0356, -0.015], "angle_as_laid_between_film_shortest_in_plane_bond_and_face_shortest_repeat_degrees": 0.0, "k_mesh": [5, 3, 1], "electron_barrier_with_HSE06_edges_eV": 1.19, "ceramic_HSE06_gap_on_its_mesh_eV": 5.75, "barrier_range_over_the_middle_atoms_eV": 0.17, "barrier_definition": "The bulk's HSE06 conduction edge, lined up on the electrostatic potential at the slab's middle atoms, less the slab's r²SCAN+rVV10 Fermi level. The range is the span of those atoms' line-ups. That span is between single sites of a thin, relaxed slab, and isn't the mean's error. In 173 test designs the innermost atoms alone moved the mean by at most about 0.25 eV.", "bulk_HSE06_and_r2SCAN_edges_seconds_on_16_CPUs": 59, "crystals": ["YTaO₄ is indexed in P2/c, with a = 5.103 Å, b = 5.430 Å, c = 5.291 Å, β = 96.4°, as DFT relaxed it. It started from the Crystallography Open Database's entry 1535553, which PET-MAD relaxed first."], "structure_relaxed_by_PET_MAD": {"cell_angstrom": [[-0.572, 5.071, 0.0], [-10.582, 0.0, 0.0], [0.0, 0.0, 28.824]], "elements": ["O", "O", "O", "O", "Y", "Y", "Ta", "Ta", "O", "O", "O", "O", "O", "O", "O", "O", "Ta", "Ta", "Y", "Y", "O", "O", "O", "O", "O", "O", "O", "O", "Y", "Y", "Ta", "Ta", "O", "O", "O", "O", "O", "O", "O", "O", "Ta", "Ta", "Y", "Y", "O", "O", "O", "O", "Co", "Co", "Co", "Co", "Co", "Co", "Co", "Co", "Co", "Co", "Co", "Co", "Co", "Co", "Co", "Co", "Co", "Co", "Co", "Co", "Co", "Co", "Co", "Co", "Co", "Co", "Co", "Co", "Co", "Co", "Co", "Co", "Co", "Co", "Co", "Co", "Co", "Co", "Co", "Co"], "positions_angstrom": [[-2.578, 1.443, 5.5], [-7.869, 1.443, 5.5], [-0.64, 3.627, 5.5], [-5.931, 3.627, 5.5], [-4.54, 5.07, 6.436], [-9.831, 5.07, 6.436], [-1.609, 2.535, 6.614], [-6.9, 2.535, 6.614], [-0.216, 1.318, 7.355], [-5.508, 1.318, 7.355], [-3.001, 3.753, 7.354], [-8.292, 3.753, 7.354], [-5.664, 3.702, 8.155], [-10.955, 3.702, 8.155], [-2.845, 1.368, 8.156], [-8.136, 1.368, 8.156], [-4.254, 2.535, 8.85], [-9.545, 2.535, 8.85], [-1.894, 5.07, 9.198], [-7.186, 5.07, 9.198], [-3.592, 3.793, 10.042], [-8.883, 3.793, 10.042], [-4.917, 1.277, 10.042], [-10.208, 1.277, 10.042], [-2.269, 1.27, 10.965], [-7.563, 1.276, 11.038], [-0.95, 3.8, 10.968], [-6.238, 3.792, 11.041], [-4.533, 5.074, 11.762], [-9.835, 5.062, 11.762], [-1.607, 2.533, 12.135], [-6.899, 2.532, 12.214], [-0.163, 1.404, 12.87], [-5.464, 1.37, 12.919], [-3.049, 3.663, 12.875], [-8.331, 3.697, 12.926], [-5.653, 3.739, 13.74], [-10.955, 3.81, 13.59], [-2.836, 1.257, 13.587], [-8.142, 1.323, 13.737], [-4.215, 2.502, 14.271], [-9.58, 2.56, 14.272], [-1.893, 5.065, 14.711], [-7.186, 5.064, 14.823], [-3.156, 3.408, 15.536], [-8.805, 3.673, 15.562], [-4.979, 1.367, 15.546], [-10.643, 1.648, 15.527], [-3.02, 5.536, 17.562], [-2.765, 3.073, 17.394], [-4.744, 1.424, 17.434], [-5.023, 4.027, 17.544], [-6.919, 2.478, 17.537], [-8.827, 0.956, 17.548], [-7.205, 5.034, 17.635], [-9.102, 3.557, 17.444], [-11.077, 1.919, 17.383], [-11.386, 4.538, 17.566], [-1.93, 1.861, 19.327], [-2.236, 4.327, 19.396], [-4.15, 2.799, 19.364], [-4.474, 5.375, 19.4], [-6.382, 3.817, 19.426], [-8.352, 2.335, 19.388], [-6.104, 1.338, 19.417], [-8.673, 4.85, 19.421], [-10.562, 3.297, 19.353], [-10.318, 0.819, 19.407], [-3.043, 5.541, 21.32], [-2.757, 3.006, 21.32], [-4.702, 1.484, 21.32], [-4.988, 4.02, 21.32], [-6.933, 2.499, 21.32], [-8.878, 0.977, 21.32], [-7.219, 5.034, 21.32], [-9.164, 3.513, 21.32], [-11.109, 1.992, 21.32], [-11.394, 4.527, 21.32], [-1.918, 1.823, 23.324], [-2.204, 4.358, 23.324], [-4.149, 2.837, 23.324], [-4.435, 5.372, 23.324], [-6.38, 3.851, 23.324], [-8.325, 2.33, 23.324], [-6.094, 1.316, 23.324], [-8.61, 4.865, 23.324], [-10.556, 3.344, 23.324], [-10.27, 0.808, 23.324]]}, "structure_relaxed_by_DFT": {"cell_angstrom": [[-0.572, 5.071, 0.0], [-10.582, 0.0, 0.0], [0.0, 0.0, 28.824]], "elements": ["O", "O", "O", "O", "Y", "Y", "Ta", "Ta", "O", "O", "O", "O", "O", "O", "O", "O", "Ta", "Ta", "Y", "Y", "O", "O", "O", "O", "O", "O", "O", "O", "Y", "Y", "Ta", "Ta", "O", "O", "O", "O", "O", "O", "O", "O", "Ta", "Ta", "Y", "Y", "O", "O", "O", "O", "Co", "Co", "Co", "Co", "Co", "Co", "Co", "Co", "Co", "Co", "Co", "Co", "Co", "Co", "Co", "Co", "Co", "Co", "Co", "Co", "Co", "Co", "Co", "Co", "Co", "Co", "Co", "Co", "Co", "Co", "Co", "Co", "Co", "Co", "Co", "Co", "Co", "Co", "Co", "Co"], "positions_angstrom": [[-2.578, 1.443, 5.5], [-7.869, 1.443, 5.5], [-0.64, 3.627, 5.5], [-5.931, 3.627, 5.5], [-4.54, 5.07, 6.436], [-9.831, 5.07, 6.436], [-1.609, 2.535, 6.614], [-6.9, 2.535, 6.614], [-0.216, 1.318, 7.355], [-5.508, 1.318, 7.355], [-3.001, 3.753, 7.354], [-8.292, 3.753, 7.354], [-5.664, 3.702, 8.155], [-10.955, 3.702, 8.155], [-2.845, 1.368, 8.156], [-8.136, 1.368, 8.156], [-4.254, 2.535, 8.85], [-9.545, 2.535, 8.85], [-1.894, 5.07, 9.198], [-7.186, 5.07, 9.198], [-3.592, 3.793, 10.042], [-8.883, 3.793, 10.042], [-4.917, 1.277, 10.042], [-10.208, 1.277, 10.042], [-2.277, 1.274, 10.965], [-7.567, 1.268, 10.979], [-0.943, 3.798, 10.97], [-6.234, 3.797, 10.98], [-4.54, 5.075, 11.781], [-9.83, 5.061, 11.785], [-1.607, 2.532, 12.162], [-6.903, 2.533, 12.168], [-0.165, 1.376, 12.836], [-5.45, 1.393, 12.844], [-3.051, 3.692, 12.847], [-8.359, 3.661, 12.84], [-5.702, 3.751, 13.655], [-10.995, 3.743, 13.637], [-2.804, 1.322, 13.621], [-8.108, 1.301, 13.658], [-4.249, 2.539, 14.261], [-9.556, 2.516, 14.271], [-1.907, 5.061, 14.712], [-7.181, 5.067, 14.76], [-3.399, 3.617, 15.522], [-8.723, 3.626, 15.484], [-5.024, 1.394, 15.477], [-10.439, 1.444, 15.51], [-3.035, 5.604, 17.701], [-2.738, 3.084, 17.449], [-4.731, 1.435, 17.522], [-4.99, 4.027, 17.616], [-6.919, 2.51, 17.662], [-8.836, 1.0, 17.66], [-7.206, 5.048, 17.722], [-9.121, 3.575, 17.519], [-11.084, 1.963, 17.456], [-11.357, 4.514, 17.697], [-1.955, 1.85, 19.522], [-2.269, 4.326, 19.548], [-4.175, 2.8, 19.46], [-4.502, 5.373, 19.544], [-6.409, 3.84, 19.581], [-8.384, 2.354, 19.527], [-6.136, 1.331, 19.559], [-8.69, 4.855, 19.556], [-10.592, 3.311, 19.502], [-10.344, 0.828, 19.537], [-2.997, 5.554, 21.575], [-2.711, 3.019, 21.575], [-4.656, 1.498, 21.575], [-4.942, 4.033, 21.575], [-6.887, 2.512, 21.575], [-8.832, 0.991, 21.575], [-7.173, 5.047, 21.575], [-9.118, 3.526, 21.575], [-11.063, 2.005, 21.575], [-11.348, 4.54, 21.575], [-1.872, 1.836, 23.579], [-2.158, 4.371, 23.579], [-4.103, 2.85, 23.579], [-4.389, 5.385, 23.579], [-6.334, 3.864, 23.579], [-8.279, 2.343, 23.579], [-6.048, 1.329, 23.579], [-8.565, 4.878, 23.579], [-10.51, 3.357, 23.579], [-10.224, 0.822, 23.579]]}, "run_times": ["search of a film's placings with PET-MAD (88 atoms): 161 s on 16 vCPUs (AMD EPYC).", "r²SCAN+rVV10 relaxation of a slab, 5 runs (40 to 88 atoms): 40 to 2,344 s each on 16 vCPUs (AMD EPYC, Intel Xeon).", "r²SCAN+rVV10 levels of a slab (88 atoms): 178 s on 16 vCPUs (AMD EPYC)."]}